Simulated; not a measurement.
{"formula": "Ti3PtGa2", "space_group": "P4/mmm", "property": "magnetic moments under pressure", "method": {"name": "r²SCAN, from cells of slightly less and more volume with the shape and atoms relaxed, at 0 K", "program": "dft", "known_error": "In our tests of r²SCAN on three strongly magnetic metals, the net moment's fall with pressure was within 12% of the measured one in two of them, but three times too small in YFe₂, and in 29 crystals whose d ln m/d ln V was 1 or more, another meta-GGA found no magnetic order in half, and typically differed by a factor of two in the rest."}, "notes": ["The values leave out spin–orbit coupling.", "The remaining notes are on the crystal's structure and ground state.", "r²SCAN can give a metal moments that are too large, or that the real one lacks, and can choose the wrong order."], "values": {"log_moment_slope_with_log_volume": 1.57, "hydrostatic_bulk_modulus_GPa": 145}, "structure": {"cell": {"a": 2.81, "c": 11.774}, "sites": [["Ti", "1a", 0, 0, 0], ["Ti", "2g", 0, 0, 0.336], ["Pt", "1d", 0.5, 0.5, 0.5], ["Ga", "2h", 0.5, 0.5, 0.1673]], "relaxed_in": "r²SCAN", "starting_structure": "a calculated one from the Alexandria database"}, "ground_state": {"method": "r²SCAN", "program": "dft", "energy_above_hull_meV_per_atom": 19, "magnetic_order": "antiferromagnetic"}, "notes_on_the_results": {"notes": ["With 2% less and more volume (steps of 0.02 in ln V), and the shape and atoms relaxed, in the same magnetic order, the pressure changes by +3.04 and −2.78 GPa, which is a bulk modulus of 145 GPa. Each 1% of volume changes a by 0.32% and c by 0.35%.", "The integral of the spin density's size, which is 0.34 μB per atom, changes by −3.22% when squeezed and by +3.06% when stretched, so d ln m/d ln V is 1.57."]}, "run_times": {"this_property": ["r²SCAN relaxation in a fixed cell, 7 runs (12 atoms, 676 k-points, spin-polarised): from 23 s to 52 s (both of those: 1 step) on 16 vCPUs, summing to 4.2 min."]}}